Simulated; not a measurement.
{"series": "surface segregation, as the cover changes (dopant: Sb; crystal: Ge; face: (110))", "what_changes": "the cover", "about": "These values are gathered from the members' own records, and the series may have further members that aren't given here. A pair of members is compared in the methods that have both. The methods disagree on it if two put it in opposite orders, each by more than any stated margin, and it's otherwise too close to tell if one is within that margin. Signs are counted likewise. A percentage is null where the mean size is within the margin. Agreement between methods doesn't show that they're right.", "quantities": [{"quantity": "the segregation energy from a deep layer to the lowest site in the outermost layer of the atoms that it replaces, with any cover left in place, in eV", "methods_and_checks": ["Plane-wave PAW DFT on slabs in the DFT code, with no zero-point terms. The structures were relaxed with r²SCAN+rVV10, and any other method is a single point on those. This sort of step missed our check against measurements. Against 6 measured segregation enthalpies on Si(001) and Ge(001), r²SCAN+rVV10 was off by 0.29 eV on average (53% of their mean size), and too low in 4. On the same structures the error was 0.30 eV (53%) in HSE06-D3(BJ), 0.26 eV (47%) in rev-vdW-DF2, 0.28 eV (51%) in RPBE. Of 9 differences over 0.3 eV between those cases, r²SCAN+rVV10 had the right sign in 8, and was off by 0.39 eV (72%) on average. The references are all one laboratory's, from growth that may not have reached equilibrium, and no compound was checked. RPBE has no dispersion term, so can put a state that dispersion binds, as it does a large adsorbed molecule, far too high. The methods' agreement is therefore also counted without it. "], "members": [{"member": "Cl", "note": "On a finer k-mesh, r²SCAN+rVV10 gives -0.51 eV. The program warned of one of its states in HSE06-D3(BJ).", "r²SCAN+rVV10": -0.58, "HSE06-D3(BJ)": -0.57, "rev-vdW-DF2": -0.42, "RPBE": -0.44}, {"member": "H", "note": "On a finer k-mesh, r²SCAN+rVV10 gives -0.01 eV. The program warned of one of its states in HSE06-D3(BJ).", "r²SCAN+rVV10": -0.12, "HSE06-D3(BJ)": -0.1, "rev-vdW-DF2": 0.07, "RPBE": 0.05}], "agreement": {"margin": 0.03, "all methods but RPBE": {"on_each_member's_sign": {"agree": 1, "disagree": 1}, "on_each_pair's_order": {"agree": 1, "disagree": 0}}, "all methods": {"on_each_member's_sign": {"agree": 1, "disagree": 1}, "on_each_pair's_order": {"agree": 1, "disagree": 0}}, "HSE06-D3(BJ) against r²SCAN+rVV10": {"on_each_member's_sign": {"agree": 2, "disagree": 0}, "on_each_pair's_order": {"agree": 1, "disagree": 0}, "mean_difference": 0.015, "mean_absolute_difference_as_percent_of_the_mean_size": 4.3, "mean_absolute_difference_in_changes_between_members_as_percent_of_their_mean_size": 2.2}, "rev-vdW-DF2 against r²SCAN+rVV10": {"on_each_member's_sign": {"agree": 1, "disagree": 1}, "on_each_pair's_order": {"agree": 1, "disagree": 0}, "mean_difference": 0.175, "mean_absolute_difference_as_percent_of_the_mean_size": 50.0, "mean_absolute_difference_in_changes_between_members_as_percent_of_their_mean_size": 6.5}, "RPBE against r²SCAN+rVV10": {"on_each_member's_sign": {"agree": 1, "disagree": 1}, "on_each_pair's_order": {"agree": 1, "disagree": 0}, "mean_difference": 0.155, "mean_absolute_difference_as_percent_of_the_mean_size": 44.3, "mean_absolute_difference_in_changes_between_members_as_percent_of_their_mean_size": 6.5}}}, {"quantity": "the segregation energy from a deep layer to the lowest site in the second outermost layer of the atoms that it replaces, with any cover left in place, in eV", "methods_and_checks": ["Plane-wave PAW DFT on slabs in the DFT code, with no zero-point terms. The structures were relaxed with r²SCAN+rVV10, and any other method is a single point on those. This sort of step missed our check against measurements. Against 6 measured segregation enthalpies on Si(001) and Ge(001), r²SCAN+rVV10 was off by 0.29 eV on average (53% of their mean size), and too low in 4. On the same structures the error was 0.30 eV (53%) in HSE06-D3(BJ), 0.26 eV (47%) in rev-vdW-DF2, 0.28 eV (51%) in RPBE. Of 9 differences over 0.3 eV between those cases, r²SCAN+rVV10 had the right sign in 8, and was off by 0.39 eV (72%) on average. The references are all one laboratory's, from growth that may not have reached equilibrium, and no compound was checked. RPBE has no dispersion term, so can put a state that dispersion binds, as it does a large adsorbed molecule, far too high. The methods' agreement is therefore also counted without it. "], "members": [{"member": "Cl", "note": "On a finer k-mesh, r²SCAN+rVV10 gives -0.36 eV. The program warned of one of its states in HSE06-D3(BJ).", "r²SCAN+rVV10": -0.44, "HSE06-D3(BJ)": -0.45, "rev-vdW-DF2": -0.37, "RPBE": -0.39}, {"member": "H", "note": "The program warned of one of its states in HSE06-D3(BJ).", "r²SCAN+rVV10": 0.08, "HSE06-D3(BJ)": 0.1, "rev-vdW-DF2": 0.07, "RPBE": 0.07}], "agreement": {"margin": 0.03, "all methods but RPBE": {"on_each_member's_sign": {"agree": 2, "disagree": 0}, "on_each_pair's_order": {"agree": 1, "disagree": 0}}, "all methods": {"on_each_member's_sign": {"agree": 2, "disagree": 0}, "on_each_pair's_order": {"agree": 1, "disagree": 0}}, "HSE06-D3(BJ) against r²SCAN+rVV10": {"on_each_member's_sign": {"agree": 2, "disagree": 0}, "on_each_pair's_order": {"agree": 1, "disagree": 0}, "mean_difference": 0.005, "mean_absolute_difference_as_percent_of_the_mean_size": 5.8, "mean_absolute_difference_in_changes_between_members_as_percent_of_their_mean_size": 5.8}, "rev-vdW-DF2 against r²SCAN+rVV10": {"on_each_member's_sign": {"agree": 2, "disagree": 0}, "on_each_pair's_order": {"agree": 1, "disagree": 0}, "mean_difference": 0.03, "mean_absolute_difference_as_percent_of_the_mean_size": 15.4, "mean_absolute_difference_in_changes_between_members_as_percent_of_their_mean_size": 15.4}, "RPBE against r²SCAN+rVV10": {"on_each_member's_sign": {"agree": 2, "disagree": 0}, "on_each_pair's_order": {"agree": 1, "disagree": 0}, "mean_difference": 0.02, "mean_absolute_difference_as_percent_of_the_mean_size": 11.5, "mean_absolute_difference_in_changes_between_members_as_percent_of_their_mean_size": 11.5}}}, {"quantity": "the segregation energy from a deep layer to a bare top site, whose covering atom goes to the gas as half a molecule, in eV", "methods_and_checks": ["Plane-wave PAW DFT on slabs in the DFT code, with no zero-point terms. The structures were relaxed with r²SCAN+rVV10, and any other method is a single point on those. This sort of step missed our check against measurements. Against 6 measured segregation enthalpies on Si(001) and Ge(001), r²SCAN+rVV10 was off by 0.29 eV on average (53% of their mean size), and too low in 4. On the same structures the error was 0.30 eV (53%) in HSE06-D3(BJ), 0.26 eV (47%) in rev-vdW-DF2, 0.28 eV (51%) in RPBE. Of 9 differences over 0.3 eV between those cases, r²SCAN+rVV10 had the right sign in 8, and was off by 0.39 eV (72%) on average. The references are all one laboratory's, from growth that may not have reached equilibrium, and no compound was checked. RPBE has no dispersion term, so can put a state that dispersion binds, as it does a large adsorbed molecule, far too high. The methods' agreement is therefore also counted without it. "], "members": [{"member": "Cl", "note": "On a finer k-mesh, r²SCAN+rVV10 gives -0.17 eV. The program warned of one of its states in HSE06-D3(BJ).", "r²SCAN+rVV10": -0.24, "HSE06-D3(BJ)": -0.4, "rev-vdW-DF2": -0.1, "RPBE": -0.47}, {"member": "H", "note": "On a finer k-mesh, r²SCAN+rVV10 gives -1.35 eV. The program warned of one of its states in HSE06-D3(BJ).", "r²SCAN+rVV10": -1.47, "HSE06-D3(BJ)": -1.52, "rev-vdW-DF2": -1.22, "RPBE": -1.27}], "agreement": {"margin": 0.03, "all methods but RPBE": {"on_each_member's_sign": {"agree": 2, "disagree": 0}, "on_each_pair's_order": {"agree": 1, "disagree": 0}}, "all methods": {"on_each_member's_sign": {"agree": 2, "disagree": 0}, "on_each_pair's_order": {"agree": 1, "disagree": 0}}, "HSE06-D3(BJ) against r²SCAN+rVV10": {"on_each_member's_sign": {"agree": 2, "disagree": 0}, "on_each_pair's_order": {"agree": 1, "disagree": 0}, "mean_difference": -0.105, "mean_absolute_difference_as_percent_of_the_mean_size": 12.3, "mean_absolute_difference_in_changes_between_members_as_percent_of_their_mean_size": 8.9}, "rev-vdW-DF2 against r²SCAN+rVV10": {"on_each_member's_sign": {"agree": 2, "disagree": 0}, "on_each_pair's_order": {"agree": 1, "disagree": 0}, "mean_difference": 0.195, "mean_absolute_difference_as_percent_of_the_mean_size": 22.8, "mean_absolute_difference_in_changes_between_members_as_percent_of_their_mean_size": 8.9}, "RPBE against r²SCAN+rVV10": {"on_each_member's_sign": {"agree": 2, "disagree": 0}, "on_each_pair's_order": {"agree": 1, "disagree": 0}, "mean_difference": -0.015, "mean_absolute_difference_as_percent_of_the_mean_size": 25.1, "mean_absolute_difference_in_changes_between_members_as_percent_of_their_mean_size": 35.0}}}]}